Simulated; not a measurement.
{"formula": "Zn(IO3)2", "space_group": "P2_1", "property": "Seebeck coefficient against doping and temperature", "of": {"carriers": "holes"}, "method": {"name": "Boltzmann equation at a constant relaxation time, on HSE06's bands with spin–orbit coupling, as our own script fitted them to its levels and r²SCAN's", "program": "The DFT code and BoltzTraP2 26.3.1", "known_error": "In our only tests with gaps over 1 eV in r²SCAN, on three oxides and TiCoSb, whose gaps reach 2.2 eV, it fell short of all 14 measured coefficients, typically by a third."}, "notes": ["BoltzTraP2 interpolated the bands from 437 k-points that symmetry leaves distinct, and misses further points near the edges by about 2 meV.", "Each mass is that of one parabolic band with as many holes and the same conductivity or Seebeck coefficient.", "The values without an axis are for grains of all orientations side by side. In so low a symmetry the axes are the conductivity's principal ones, which are found anew at each doping and temperature.", "While one sign of carrier conducts, the coefficient depends on how the relaxation time changes with energy, and not on its length. The second set of values has scattering in proportion to the density of states, which in doped crystals missed measurements by more, nearly always falling short, and sometimes had the wrong sign.", "Doping only moves the Fermi level in the static crystal's bands, which is crude at 10²¹ per cm³. Phonon drag and polarons are left out, and whether the crystal can be so doped or so heated isn't calculated.", "The remaining notes are on the crystal's structure and ground state.", "The gap in r²SCAN is typically 20 to 30% too narrow, by our tests."], "caution": "Some of these results are doubtful; see the notes after them.", "structure": {"cell": {"a": 5.493, "b": 5.176, "c": 9.42, "beta": 90.47}, "sites": [["Zn", "2a", 0.2312, 0, 0.2449], ["I", "2a", 0.2629, 0.433, 0.5669], ["I", "2a", 0.2698, 0.9139, 0.8995], ["O", "2a", 0.0129, 0.769, 0.3751], ["O", "2a", 0.0929, 0.7167, 0.776], ["O", "2a", 0.1507, 0.7902, 0.066], ["O", "2a", 0.338, 0.2219, 0.419], ["O", "2a", 0.4465, 0.2318, 0.1036], ["O", "2a", 0.4704, 0.2828, 0.6948]], "relaxed_in": "r²SCAN", "starting_structure": "a calculated one from the Materials Project"}, "values": {"net_doping_per_cm3": [1e+18, 1e+19, 1e+20, 1e+21], "seebeck_coefficient_microvolt_per_K": {"300 K": [728, 530, 333, 145], "600 K": [803, 605, 407, 212], "900 K": [839, 641, 443, 246]}, "seebeck_coefficient_with_scattering_by_density_of_states_microvolt_per_K": {"300 K": [654, 456, 263, 102], "600 K": [768, 570, 373, 188], "900 K": [823, 625, 427, 234]}, "seebeck_coefficient_by_axis_microvolt_per_K": {"best conducting": {"300 K": [737, 539, 342, 158], "600 K": [817, 618, 420, 226], "900 K": [849, 651, 452, 255]}, "second": {"300 K": [715, 517, 319, 124], "600 K": [775, 576, 378, 180], "900 K": [813, 614, 416, 219]}, "third": {"300 K": [730, 531, 334, 146], "600 K": [806, 608, 410, 216], "900 K": [845, 646, 448, 251]}}, "conductivity_over_relaxation_time_1e18_per_ohm_m_s": {"300 K": [0.0067, 0.067, 0.66, 5.5], "600 K": [0.0044, 0.044, 0.43, 4.0], "900 K": [0.0035, 0.035, 0.35, 3.3]}, "conductivity_over_relaxation_time_by_axis_1e18_per_ohm_m_s": {"best conducting": {"300 K": [0.01, 0.1, 0.99, 8.5], "600 K": [0.0073, 0.073, 0.72, 6.8], "900 K": [0.0061, 0.061, 0.61, 5.9]}, "second": {"300 K": [0.0069, 0.068, 0.67, 5.3], "600 K": [0.0038, 0.037, 0.37, 3.2], "900 K": [0.0026, 0.026, 0.26, 2.3]}, "third": {"300 K": [0.0032, 0.032, 0.31, 2.6], "600 K": [0.0021, 0.021, 0.21, 1.9], "900 K": [0.0017, 0.017, 0.17, 1.6]}}, "fermi_level_below_the_valence_band_top_eV": {"300 K": [-0.16, -0.1, -0.04, 0.03], "600 K": [-0.38, -0.26, -0.14, -0.01], "900 K": [-0.62, -0.44, -0.26, -0.07]}, "conductivity_mass_in_electron_masses": {"300 K": [4.2, 4.2, 4.3, 5.2], "600 K": [6.4, 6.4, 6.5, 7.1], "900 K": [8.1, 8.1, 8.2, 8.6]}, "seebeck_mass_in_electron_masses": {"300 K": [6.2, 6.2, 6.2, 5.8], "600 K": [5.5, 5.5, 5.5, 5.3], "900 K": [4.9, 4.9, 4.8, 4.7]}, "highest_power_factor_over_relaxation_time_1e10_W_per_m_K2_s": {"300 K": 12, "600 K": 18, "900 K": 20}, "doping_at_that_power_factor_per_cm3": {"300 K": 6e+20, "600 K": 1e+21, "900 K": 1e+21}, "seebeck_coefficient_at_that_power_factor_microvolt_per_K": {"300 K": 181, "600 K": 212, "900 K": 246}, "gap_of_these_bands_eV": 4.66}, "ground_state": {"method": "r²SCAN", "program": "dft", "energy_above_hull_meV_per_atom": 0, "magnetic_order": "none"}, "notes_on_the_results": {"notes": ["The bands are r²SCAN's, corrected by a fit to HSE06's own levels at 50 k-points. Near the edges the fit misses a point that is left out of it by about 8 meV, on average.", "The bands have a gap of 4.66 eV, against a gap of 3.65 eV in r²SCAN with spin–orbit coupling.", "Within 0.3 eV of their top, the valence bands have maxima at a point near k = (0.26, 0.17, −0.25) (4 valleys), at a point near k = (0.18, 0, 0.4) (2 valleys, 0.09 eV lower), at the zone-boundary point k = (0, 0.5, 0.5) (one valley, in one spin–orbit branch, 0.18 eV lower), at a point near k = (0.18, 0, 0.19) (2 valleys, 0.24 eV lower) and further off at other points. Here k is in the reciprocal axes of the conventional cell. Near the valence band's top the fit misses one of HSE06's own levels by 28 meV, so a valley there may be only the fit's, and the holes' masses and coefficients may be well off. Valleys with a barrier of under 15 meV between them count as one. Where the coupling parts the spins, a valley that is named for a point may lie beside it.", "The highest power factor is sought among the dopings of 10¹⁷ to 10²¹ per cm³ that give the coefficient the carriers' own sign, and leave the Fermi level within 0.5 eV of the gap. At 600 and 900 K it is still rising at one of those limits."]}, "run_times": {"this_property": ["r²SCAN+SOC single point with band energies, 9 runs (18 atoms, 36 k-points): from 16 s (bands at 18 k-points) to 1.7 min (bands at 91 k-points) on 16 vCPUs, summing to 8.3 min.", "Gaussian-process model of a hybrid's correction to the bands, 4 runs: 3 to 5 s each on 4 vCPUs (AMD EPYC), summing to 16 s.", "HSE06+SOC single point with band energies, 4 runs (18 atoms, 18 k-points, light settings): from 1.7 min to 5.1 min (both of those: bands at 12 k-points) on 32 vCPUs (Intel Xeon), summing to 14 min.", "BoltzTraP2, band interpolation and Boltzmann transport (18 atoms, 28 bands, 437 irreducible k-points): 9 s on 4 vCPUs (AMD EPYC).", "BoltzTraP2, band interpolation and search for valleys (18 atoms, 28 bands, 437 irreducible k-points): 3 s on 4 vCPUs (AMD EPYC).", "Together these used 9.8 vCPU-hours."]}}